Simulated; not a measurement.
{"formula": "MnGe5Cl12", "space_group": "C2/m", "property": "effective masses", "method": {"name": "r²SCAN+U+rVV10 without spin–orbit coupling or phonons, as the bare bands' conductivity masses, averaged over each edge's carriers at 300 K", "program": "The DFT code and BoltzTraP2 26.3.1", "known_error": "We have no test on magnets, whose masses depend strongly on the functional and the U."}, "notes": ["The layers lie in the ab plane.", "A carrier's mass is the harmonic mean over directions.", "The distance to the next band is the least at one k-point, among the states within 0.1 eV of the edge.", "A density-of-states mass is that of one band with both spins which would hold as many carriers.", "The moments are held in their order, which a real crystal may have lost at 300 K. Another order, even of nearly the same energy, can halve or double a heavy mass.", "Values are capped at 50 mₑ. A heavier mass is only rough, and the interpolation's noise can make it far too light.", "The calculated cell is nearly 3 copies of a smaller one. That folds the bands, so the next band can be the same one, brought from another wavevector.", "These masses can depend strongly on the U, and with the same U two codes differed by a quarter in one of our tests. Real carriers in such a crystal may hop as small polarons, which are left out.", "The remaining notes are on the crystal's structure and ground state.", "In our tests on five chlorides and bromides, the gap in r²SCAN with a U was up to 1.5 eV too narrow.", "r²SCAN+U+rVV10 can choose the wrong magnetic order, or give one to a crystal that really has none."], "caution": "The crystal's structure or ground state is in some doubt; see the notes after the results.", "values": {"electron_mass_mₑ": 0.59, "electron_masses_by_direction_mₑ": {"along b": 0.4, "along a": 0.4, "normal to the ab plane": "over 50"}, "electron_mass_within_layers_mₑ": 0.4, "electron_density_of_states_mass_mₑ": 1.1, "effective_density_of_conduction_states_at_300_K_per_cm3": 3.1e+19, "distance_to_the_next_conduction_band_of_its_spin_eV": 0.33, "distance_to_the_conduction_bottom_of_the_other_spin_eV": 0.0, "hole_mass_mₑ": 2.5, "hole_masses_by_direction_mₑ": {"at 2° from a": 1.8, "along b": 1.9, "at 2° from the normal to the ab plane": 9.5}, "hole_mass_within_layers_mₑ": 1.8, "hole_density_of_states_mass_mₑ": 3.2, "effective_density_of_valence_states_at_300_K_per_cm3": 1.4e+20, "distance_to_the_next_valence_band_of_its_spin_eV": 0.0, "distance_to_the_valence_top_of_the_other_spin_eV": 0.04}, "structure": {"cell": {"a": 6.66, "b": 11.536, "c": 11.896, "beta": 100.75}, "sites": [["Mn", "2a", 0, 0, 0], ["Ge", "2d", 0, 0.5, 0.5], ["Ge", "4g", 0, 0.3333, 0], ["Ge", "4h", 0, 0.1668, 0.5], ["Cl", "4i", 0.124, 0, 0.3733], ["Cl", "4i", 0.2781, 0, 0.8785], ["Cl", "8j", 0.1998, 0.1595, 0.1215], ["Cl", "8j", 0.1243, 0.3336, 0.372]], "relaxed_in": "r²SCAN+U+rVV10 (U = 1.7 eV on Mn)", "starting_structure": "a calculated one from the Alexandria database"}, "ground_state": {"method": "r²SCAN+U+rVV10", "program": "dft", "energy_above_hull_meV_per_atom": 78, "magnetic_order": "ferromagnetic", "kind_of_order_is_decided_in_this_method": false}, "notes_on_the_results": {"notes": ["Electrons: 0.40 mₑ along b, 0.40 along a and 350 normal to the ab plane, with a harmonic mean of 0.59. Within the layers the harmonic mean is 0.40. Their density-of-states mass, that of one band with both spins which would hold as many carriers as all their valleys do, is 1.14 mₑ. At the edge's own wavevector, the next band of its spin lies 0.41 eV higher. Among the states within 0.1 eV of the edge, that vertical distance falls to about 0.33 eV. The other spin's edge lies at about the same level.", "The remaining notes are on the crystal's structure and ground state.", "The magnetic order is undecided, since the lowest states are too close to rank with confidence."]}, "run_times": {"this_property": ["r²SCAN+U+rVV10 single point with band energies, 7 runs (18 atoms, 96 k-points, spin-polarised): from 18 s (bands at 1 k-point) to 1.8 min (bands at 269 k-points) on 16 vCPUs (Intel Xeon), summing to 8.3 min.", "BoltzTraP2, band interpolation and Boltzmann transport (18 atoms, 14 bands, 762 irreducible k-points): 25 s on 4 vCPUs (AMD EPYC).", "Together these used 2.3 vCPU-hours."]}}